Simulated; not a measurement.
{"formula": "KNaGeF6", "space_group": "Pnma", "property": "orbital make-up of the electronic states", "method": {"name": "r²SCAN, with Löwdin's projections of the states", "program": "our DFT code", "known_error": "In our tests on 61 crystals, our DFT code and VASP agreed within 0.05 eV on a centre and 1 point on a share nine times in ten, but another choice of orbitals often changes a share by 10 to 60% of itself, and typically moves a centre by 0.1 eV, or by 0.3 for an early metal's d and 0.7 for a metal's p."}, "notes": ["Our DFT code projects the states on free atoms' orbitals, made orthogonal by Löwdin's method, and our own script averages over energy, so counts and shares are approximate.", "A shell's centre is the mean energy of the middle 80% of its filled states, over all its element's atoms, and its marks are the means around their 10% and 90% points. Its count includes its share of the bonds, so a formally empty shell has one too.", "What a shell has below the lowest energy that is counted, as in the 2s bands of N, O and F, is left out, so its count can be short.", "Energies are from the valence-band top, and states are counted down to −12 eV, or −17 for K 3p and Ge 4s. A shell may have gaps between its marks, so its centre is a mean and needn't be a level. Weight in a distant band can pull a mark far out, and the centre too.", "The shares of the highest filled and the lowest empty state are means over any states that are degenerate with them. Those within 0.3 eV can differ, since a flatter band nearby can outweigh that state.", "The remaining notes are on the crystal's structure and ground state.", "The gap of a halide in r²SCAN is typically 25 to 35% too narrow, by our tests."], "caution": "Some of these results are doubtful; see the notes after them.", "values": {"filled_shells": {"K 3p": {"electrons_per_atom": 6.0, "centre_eV": -8.73, "lower_mark_eV": -8.8, "upper_mark_eV": -8.7}, "Ge 4s": {"electrons_per_atom": 0.5, "centre_eV": -6.11, "lower_mark_eV": -6.2, "upper_mark_eV": -6.1}, "Ge 4p": {"electrons_per_atom": 0.7, "centre_eV": -3.41, "lower_mark_eV": -3.6, "upper_mark_eV": -2.8}, "F 2p": {"electrons_per_atom": 5.6, "centre_eV": -1.37, "lower_mark_eV": -3.7, "upper_mark_eV": -0.2}}, "shares_within_0.3_eV_of_the_valence_band_top_percent": {"F 2p": 100}, "shares_within_0.3_eV_of_the_conduction_band_bottom_percent": {"Ge 4s": 22, "F 2p": 14, "the rest": 64}, "shares_of_the_highest_filled_state_percent": {"F 2p": 100}, "shares_of_the_lowest_empty_state_percent": {"Ge 4s": 20, "F 2p": 12, "the rest": 69}}, "structure": {"cell": {"a": 9.57, "b": 5.539, "c": 9.686}, "sites": [["K", "4c", 0.0226, 0.25, 0.1733], ["Na", "4c", 0.3718, 0.25, 0.9565], ["Ge", "4c", 0.2321, 0.25, 0.5818], ["F", "4c", 0.1028, 0.25, 0.4429], ["F", "4c", 0.3579, 0.25, 0.7197], ["F", "8d", 0.132, 0.0155, 0.6617], ["F", "8d", 0.1718, 0.5192, 0.9908]], "relaxed_in": "r²SCAN", "starting_structure": "a calculated one from the Materials Cloud three-dimensional crystals database, as copied in the data set Massive Atomic Diversity"}, "ground_state": {"method": "r²SCAN", "program": "our DFT code", "energy_above_hull_meV_per_atom": 13, "magnetic_order": "none"}, "notes_on_the_results": {"notes": ["The highest energy at which K 3p holds most of the states is −8.69 eV, and the next band begins 2.35 eV above that.", "The rest of the states lies in shells that aren't named, such as most elements' outer s, or in no orbital, as between the atoms. At the conduction-band bottom it is so large that the named shells are a poor description. Most metals' empty p shells aren't projected on, so their neighbours' counts and shares take in part of that weight."]}, "run_times": {"this_property": ["Our DFT code, r²SCAN single point with density of states (36 atoms, 45 k-points, 360-point k-mesh for the density of states): 63 s on 16 vCPUs (AMD EPYC)."]}}